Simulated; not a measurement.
{"material": "Hf0.5Zr0.5O2, as a (001) film at +2% biaxial strain", "series": ["Hf0.5Zr0.5O2, in a cell of 32 formula units, as a (001) film: the strain changes", "Fluorite oxides, in a cell of 32 formula units, as a (001) film at +2% strain: the host changes", "Hf0.5Zr0.5O2, in a cell of 32 formula units, as a film at +2% strain: the film's plane changes"], "method": "Plane-wave PAW DFT in our DFT code, with static nuclei, in a neutral periodic cell of 32 formula units, Hf16Zr16O64. Structures were searched with the learned potential PET-MAD, which also proposed the steps, and relaxed on r²SCAN+rVV10's forces at the k-point (¼, ¼, ¼). Values in r²SCAN, PBEsol and LDA are each relaxed again in that functional, on its own lattice, and HSE06's are single points on the r²SCAN+rVV10 structures. Energies, gaps and charges are taken on four k-points that include Γ, after a search for lower electronic states, which also tries spin in the main method, and in the others if the gap is narrow. A gap is between the last filled and the first empty level there, a defect's included. The smooth cutoff is centred at 570 eV, or 510 eV in HSE06. The film is a bulk cell with no surfaces, whose plane is held at this strain from the same composition's stress-free polar phase (positive is tensile). It can stretch and shear out of that plane. The polar phase's long axis is a, its polar and spacer layers alternate along b, and its polar axis is c. Space groups are those of the pure oxides. The starting state was tested for a plateau by relaxing its atoms further, towards 0.001 eV/Å, and then its cell if they moved, and any fall of over 0.5 meV per formula unit was kept. The reversed states and any minimum on a route weren't tested so. The cations are in one fixed quasi-random arrangement. Coordinations are Hoppe's effective ones, with their weighted bond lengths. Uniform reversal is a climbing elastic band on which the rows of anions along c are held in step, as is the ions' net shift along a and b. The atoms are otherwise free. A barrier is its top over the starting state. That top wasn't tested for a second unstable direction, so a lower way may lie beside it. The polarisation is half the charge that a reversal moves along c, by Berry phases. Those phases, and the images' and the reversed state's energies, are at (¼, ¼, ¼). The steepest slope is the field along c at which the band's own path would run downhill throughout. Nothing is relaxed in a field, so it only estimates the intrinsic coercive field. Real films switch by nuclei and moving walls, at lower fields. The free path holds no atoms, and its barrier depends on the cell's size. It was searched with PET-MAD, on which its way between the saddles rests. The other methods have only the saddle that is highest in the main one.", "known_errors": ["The checks against measurements give mean differences, for r²SCAN+rVV10 unless another method is named. Our marks were set beforehand. A value's is in brackets, and changes between compositions or stresses have to be within 50% of their size, with 80% going the right way.", "The polarisation by the tetragonal route, against spontaneous ones inferred from Y-doped HfO2 films: 12% off on 3 values (mark 20%). This met our marks.", "That polarisation, against √3 times the remanent one of (111) HfO2 films with Ce, Y or Zr: 2.1 times as large on 5 values (mark 20%); the changes are 46% off; 2 of 2 go the right way. This missed our marks. A remanent value counts only the part of a film that is polar and switches.", "The steepest slope of a uniform reversal's energy against its polarisation, on the route where it's least, against the coercive fields along c of (111) HfO2 films with Ce, Y or Zr: 7.7 times as large on 5 values (mark 50%). This missed our marks. Films switch by nuclei and moving walls.", "Barriers have no measured values. Other dopants weren't checked, nor the effects of vacancies or strain.", "VASP's r²SCAN+rVV10 differs by 4% on 22 barriers (of 74 meV per formula unit on average).", "In undoped crystals, on 24 barriers (of 106 meV per formula unit on average), the differences from the RPA are 5% for r²SCAN+rVV10, 7% for r²SCAN, 5% for PBEsol, 9% for LDA and 12% for HSE06.", "The free path is searched twice, the second time harder, and the lower sound one is kept. ", "Our DFT code warns that the Berry phases' mesh is coarse, but 2×2×4 k-points changed 15 polarisations by 0.3% at most.", "Another quasi-random arrangement of the dopants changed 48 uniform barriers by 11% on average, and 37 meV per formula unit at most."], "doubts": ["Some of these results are doubtful; see the notes after them."], "starting_state": {"r²SCAN+rVV10": {"a_b_c_A": [5.355, 5.141, 5.006], "volume_per_cation_site_A3": 34.45, "by_element": {"Hf": {"coordination": 6.6, "bond_A": 2.145, "bader_charge_e": 2.73}, "Zr": {"coordination": 6.6, "bond_A": 2.157, "bader_charge_e": 2.69}, "O": {"coordination": 3.4, "bond_A": 2.151, "bader_charge_e": -1.36}}, "mean_anion_shifts_from_fluorite_A": {"tetragonal_along_a": 0.378, "polar_along_c": 0.264, "antipolar_along_c": 0.267}, "mean_stress_in_the_plane_GPa": 8.5}, "gap_eV": {"r²SCAN+rVV10": 4.56, "HSE06": 5.7}}, "uniform_reversal": {"by the tetragonal structure": {"motion": "The threefold oxygens go back through their fluorite sites, and the same layers end polar.", "barrier_meV_per_formula_unit": {"r²SCAN+rVV10": 61.0, "PBEsol": 60.6, "HSE06": 61.8}, "polarisation_uC_per_cm2": {"r²SCAN+rVV10": 46.0, "r²SCAN": 43.3, "PBEsol": 46.9, "LDA": 50.5}, "steepest_slope_as_a_field_there_and_back_MV_per_cm": {"r²SCAN+rVV10": [12.1, 12.1], "PBEsol": [11.8, 11.8]}, "reversed_state's_energy_meV_per_formula_unit": {"r²SCAN+rVV10": -0.1, "r²SCAN": -0.1, "PBEsol": -0.1, "LDA": -0.1}, "no_field": "In r²SCAN and LDA the band takes another way, or is too irregular for one.", "r²SCAN+rVV10": {"tetragonal_minimum": "none, so the band may pass by other structures", "anions'_mean_travel_against_the_cations_A": 0.529, "effective_charge_of_an_anion_over_that_travel_e": -1.87, "images": {"charge_switched_uC_per_cm2": [0.0, 6.9, 14.3, 22.4, 31.9, 43.0, 45.8, 48.8, 60.0, 69.5, 77.7, 85.1, 92.0], "energy_meV_per_formula_unit": [0.0, 7.3, 24.9, 44.6, 57.6, 60.8, 60.9, 60.7, 57.6, 44.6, 24.8, 7.2, -0.1], "largest_force_left_eV_per_A": 0.06}}, "top": {"r²SCAN+rVV10": {"a_b_c_A": [5.355, 5.141, 5.02], "volume_per_cation_site_A3": 34.55, "by_element": {"Hf": {"coordination": 5.8, "bond_A": 2.123, "bader_charge_e": 2.73}, "Zr": {"coordination": 5.9, "bond_A": 2.138, "bader_charge_e": 2.69}, "O": {"coordination": 2.9, "bond_A": 2.131, "bader_charge_e": -1.36}}, "mean_anion_shifts_from_fluorite_A": {"tetragonal_along_a": 0.331, "polar_along_c": 0.001, "antipolar_along_c": 0.001}, "mean_stress_in_the_plane_GPa": 8.1}, "gap_eV": {"r²SCAN+rVV10": 4.84, "HSE06": 5.95}}}, "with the layers changing roles": {"motion": "The spacer layers turn polar as the polar ones turn into spacers. Halfway is the Pbcn structure, or the tetragonal one where the antipolar shift vanishes.", "barrier_meV_per_formula_unit": {"r²SCAN+rVV10": 20.4, "r²SCAN": 13.1, "PBEsol": 17.9, "LDA": 27.5, "HSE06": 11.1}, "HSE06_along_the_band": {"about": "The r²SCAN+rVV10 top is image 4, where the start is 0. HSE06 was run on each inner image whose r²SCAN+rVV10 energy over the start is positive and exceeds 80% of HSE06's at that top, and its highest counts as its top. Its own path wasn't relaxed.", "energy_by_image_meV_per_formula_unit": {"2": 5.9, "3": 11.1, "4": 10.7, "5": 2.2, "17": 9.5, "18": 9.5, "19": 7.6}}, "polarisation_uC_per_cm2": {"r²SCAN+rVV10": 46.0, "r²SCAN": 43.3, "PBEsol": 46.9, "LDA": 50.5}, "steepest_slope_as_a_field_there_and_back_MV_per_cm": {"r²SCAN+rVV10": [33.9, 29.8], "r²SCAN": [31.1, 30.0], "PBEsol": [34.2, 31.3], "LDA": [37.1, 34.2]}, "reversed_state's_energy_meV_per_formula_unit": {"r²SCAN+rVV10": -0.1, "r²SCAN": -0.1, "PBEsol": -0.1, "LDA": -0.1}, "antipolar_shift_near_halfway_A": {"r²SCAN+rVV10": 0.29, "r²SCAN": 0.29, "PBEsol": 0.29, "LDA": 0.3}, "r²SCAN+rVV10": {"note": "A structure on the way lies below both polar states, so they're only metastable against it.", "anions'_mean_travel_against_the_cations_A": 0.528, "effective_charge_of_an_anion_over_that_travel_e": -1.87, "images": {"charge_switched_uC_per_cm2": [0.0, 2.2, 4.8, 8.6, 11.2, 15.5, 18.5, 24.7, 30.2, 35.2, 39.9, 43.9, 46.6, 48.2, 51.1, 55.9, 62.5, 80.0, 79.9, 84.7, 88.8, 92.0], "energy_meV_per_formula_unit": [0.0, 2.9, 10.1, 18.8, 20.4, 13.6, 6.2, 7.4, 4.5, -9.2, -31.6, -54.4, -69.9, -56.1, -37.8, -12.9, 8.2, 20.0, 20.1, 13.9, 4.3, -0.1], "largest_force_left_eV_per_A": 0.04}}, "top": {"r²SCAN+rVV10": {"a_b_c_A": [5.355, 5.141, 5.043], "angles_deg": [89.9, 87.6, 90.0], "volume_per_cation_site_A3": 34.68, "by_element": {"Hf": {"coordination": 6.3, "bond_A": 2.123, "bader_charge_e": 2.73}, "Zr": {"coordination": 6.4, "bond_A": 2.141, "bader_charge_e": 2.69}, "O": {"coordination": 3.2, "bond_A": 2.133, "bader_charge_e": -1.36}}, "mean_anion_shifts_from_fluorite_A": {"tetragonal_along_a": 0.399, "polar_along_c": 0.204, "antipolar_along_c": 0.266}, "mean_stress_in_the_plane_GPa": 5.2}, "gap_eV": {"r²SCAN+rVV10": 4.69, "HSE06": 5.83}}}, "across the cation planes": {"motion": "The threefold oxygens go on through a plane of cations, by the Pbcm structure. That moves charge the opposite way to the other two routes.", "barrier_meV_per_formula_unit": {"r²SCAN+rVV10": 153.2, "r²SCAN": 173.6, "PBEsol": 155.6, "LDA": 142.1, "HSE06": 193.9}, "polarisation_uC_per_cm2": {"r²SCAN+rVV10": 70.4, "r²SCAN": 72.5, "PBEsol": 69.8, "LDA": 68.1}, "steepest_slope_as_a_field_there_and_back_MV_per_cm": {"r²SCAN+rVV10": [15.0, 15.0], "r²SCAN": [16.2, 16.2], "PBEsol": [15.3, 15.5], "LDA": [15.1, 15.2]}, "reversed_state's_energy_meV_per_formula_unit": {"r²SCAN+rVV10": 0.0, "r²SCAN": -0.1, "PBEsol": -0.1, "LDA": -0.1}, "r²SCAN+rVV10": {"anions'_mean_travel_against_the_cations_A": 0.723, "effective_charge_of_an_anion_over_that_travel_e": -2.09, "images": {"charge_switched_uC_per_cm2": [0.0, 8.5, 19.5, 35.2, 52.7, 70.4, 88.0, 105.2, 120.7, 132.1, 140.8], "energy_meV_per_formula_unit": [0.0, 9.1, 38.4, 89.0, 135.1, 153.1, 135.3, 90.1, 40.4, 9.4, 0.0], "largest_force_left_eV_per_A": 0.05}}, "top": {"r²SCAN+rVV10": {"a_b_c_A": [5.355, 5.141, 4.826], "volume_per_cation_site_A3": 33.22, "by_element": {"Hf": {"coordination": 6.4, "bond_A": 2.144, "bader_charge_e": 2.73}, "Zr": {"coordination": 6.4, "bond_A": 2.159, "bader_charge_e": 2.68}, "O": {"coordination": 3.2, "bond_A": 2.14, "bader_charge_e": -1.35}}, "mean_anion_shifts_from_fluorite_A": {"tetragonal_along_a": 0.373, "polar_along_c": 0.603, "antipolar_along_c": 0.603}, "mean_stress_in_the_plane_GPa": 9.5}, "gap_eV": {"r²SCAN+rVV10": 4.17, "HSE06": 5.31}}}}, "easiest_uniform_route": {"r²SCAN+rVV10": "with the layers changing roles", "PBEsol": "with the layers changing roles", "HSE06": "with the layers changing roles"}, "lowest_free_path_found": {"search": "PET-MAD relaxed 14 paths, towards 3 reversed states. The one that was kept, by its r²SCAN+rVV10 top, began as the route with the layers changing roles, taken as a moving front. It has 2 high summits in PET-MAD, of which r²SCAN+rVV10 refined 2.", "barrier_meV_per_formula_unit": {"r²SCAN+rVV10": 19.9, "r²SCAN": 12.5, "PBEsol": 17.5, "LDA": 27.0, "HSE06": 10.0}, "note": "Its rows of oxygen are in step at its top, as at a saddle of uniform reversal, though a single atom can lead the motion there.", "PET-MAD": {"deepest_well_on_the_way_under_both_polar_states_meV_per_formula_unit": 68}, "r²SCAN+rVV10": {"barrier_eV_per_cell": 0.64, "rows_of_oxygen_at_the_top": {"under a fifth of the way": 16, "on their way": 0, "over four fifths of the way": 0}}, "top": {"r²SCAN+rVV10": {"a_b_c_A": [5.355, 5.141, 5.045], "angles_deg": [89.9, 87.6, 90.0], "volume_per_cation_site_A3": 34.69, "by_element": {"Hf": {"coordination": 6.3, "bond_A": 2.122, "bader_charge_e": 2.73}, "Zr": {"coordination": 6.4, "bond_A": 2.142, "bader_charge_e": 2.69}, "O": {"coordination": 3.2, "bond_A": 2.133, "bader_charge_e": -1.36}}, "mean_anion_shifts_from_fluorite_A": {"tetragonal_along_a": 0.4, "polar_along_c": 0.203, "antipolar_along_c": 0.267}, "mean_stress_in_the_plane_GPa": 5.2}, "gap_eV": {"r²SCAN+rVV10": 4.68, "HSE06": 5.82}}}, "changes": {"from": "Hf0.5Zr0.5O2, as a (001) film at 0% biaxial strain", "the barrier to uniform reversal by the tetragonal structure, in meV per formula unit": {"r²SCAN+rVV10": -3.5, "PBEsol": -1.2, "HSE06": -0.1, "methods_agree_on_the_sign": "too close to tell among these, but there is no value in r²SCAN and LDA"}, "the barrier to uniform reversal with the layers changing roles, in meV per formula unit": "Not compared, as the two cases' bands pass by different structures halfway.", "the barrier to uniform reversal across the cation planes, in meV per formula unit": {"r²SCAN+rVV10": 2.7, "r²SCAN": 9.1, "PBEsol": 1.0, "LDA": -8.5, "HSE06": 10.1, "methods_agree_on_the_sign": "no"}, "the barrier on the lowest free path found, in meV per formula unit": {"r²SCAN+rVV10": -15.6, "r²SCAN": -23.8, "PBEsol": -14.9, "LDA": -7.7, "HSE06": -28.9, "methods_agree_on_the_sign": "yes", "note": "The two paths lead to different reversed states, by different routes, which the methods can rank differently. The two paths differ in kind, as only one has its rows in step at its top."}, "the polarisation that reverses by the tetragonal structure, in μC/cm²": {"r²SCAN+rVV10": -7.8, "r²SCAN": -8.7, "PBEsol": -7.6, "LDA": -6.1, "methods_agree_on_the_sign": "yes"}, "the polarisation that reverses across the cation planes, in μC/cm²": {"r²SCAN+rVV10": 3.1, "r²SCAN": 4.0, "PBEsol": 2.9, "LDA": 1.3, "methods_agree_on_the_sign": "yes"}}, "r²SCAN+rVV10_structure_at_the_top_with_the_layers_changing_roles": {"cell_A": [[10.711, 0.0, 0.0], [0.0, 10.281, 0.0], [0.417, 0.019, 10.078]], "fractional_positions": {"Hf": "0.0183 0.0094 0.9997; 0.0154 0.9911 0.5151; 0.9878 0.2400 0.7458; 0.0187 0.5094 0.5003; 0.9885 0.7403 0.2473; 0.2668 0.2594 0.5148; 0.2691 0.7406 0.4992; 0.4778 0.2374 0.2555; 0.4888 0.2413 0.7473; 0.5165 0.4909 0.0151; 0.5183 0.5089 0.4999; 0.4880 0.7391 0.2460; 0.7380 0.0104 0.7464; 0.7685 0.2400 0.9989; 0.7653 0.2589 0.5150; 0.7665 0.7594 0.0154", "Zr": "0.9784 0.2373 0.2563; 0.0123 0.4913 0.0139; 0.9784 0.7381 0.7557; 0.2287 0.0116 0.2562; 0.2386 0.0107 0.7457; 0.2674 0.2417 0.9993; 0.2386 0.5091 0.2466; 0.2289 0.5129 0.7553; 0.2623 0.7585 0.0145; 0.5181 0.0086 0.9995; 0.5130 0.9917 0.5140; 0.4793 0.7376 0.7561; 0.7283 0.0129 0.2556; 0.7384 0.5091 0.2468; 0.7289 0.5121 0.7560; 0.7679 0.7419 0.4993", "O": "0.1372 0.1420 0.1258; 0.0812 0.1165 0.3714; 0.1400 0.1395 0.6211; 0.1135 0.1432 0.8729; 0.0743 0.4026 0.1840; 0.1840 0.4079 0.4231; 0.0764 0.4004 0.6672; 0.1845 0.4040 0.9303; 0.1392 0.6369 0.1231; 0.1150 0.6431 0.3734; 0.1381 0.6442 0.6244; 0.0834 0.6198 0.8718; 0.0787 0.8977 0.1643; 0.1847 0.9031 0.4319; 0.0744 0.9045 0.6850; 0.1849 0.9106 0.9215; 0.3882 0.1061 0.1265; 0.3322 0.1326 0.3714; 0.3907 0.1156 0.6217; 0.3657 0.1095 0.8723; 0.3283 0.3490 0.1672; 0.4343 0.3477 0.4290; 0.3249 0.3468 0.6846; 0.4357 0.3434 0.9209; 0.3911 0.6112 0.1215; 0.3654 0.6077 0.3734; 0.3879 0.6069 0.6249; 0.3322 0.6331 0.8708; 0.3247 0.8446 0.1859; 0.4354 0.8404 0.4207; 0.3289 0.8519 0.6640; 0.4341 0.8473 0.9303; 0.6377 0.1455 0.1258; 0.5813 0.1187 0.3708; 0.6406 0.1391 0.6223; 0.6162 0.1433 0.8727; 0.5739 0.4027 0.1852; 0.6845 0.4085 0.4229; 0.5772 0.3999 0.6658; 0.6846 0.4026 0.9312; 0.6404 0.6380 0.1218; 0.6138 0.6422 0.3733; 0.6374 0.6434 0.6261; 0.5823 0.6176 0.8720; 0.5782 0.8984 0.1667; 0.6845 0.9042 0.4307; 0.5750 0.9051 0.6855; 0.6862 0.9079 0.9212; 0.8876 0.1063 0.1250; 0.8309 0.1338 0.3711; 0.8903 0.1121 0.6213; 0.8650 0.1068 0.8726; 0.8286 0.3514 0.1634; 0.9337 0.3480 0.4310; 0.8240 0.3450 0.6856; 0.9349 0.3401 0.9202; 0.8904 0.6148 0.1221; 0.8663 0.6082 0.3730; 0.8882 0.6058 0.6257; 0.8328 0.6316 0.8723; 0.8249 0.8463 0.1854; 0.9359 0.8433 0.4207; 0.8282 0.8517 0.6663; 0.9347 0.8472 0.9313"}}, "notes_on_the_results": {"doubts": ["In r²SCAN the band by the tetragonal structure falls into another phase, and has its top between two forms of that, so its top (46.3 meV per formula unit) isn't counted as this route's barrier.", "In LDA the band by the tetragonal structure falls into another phase, and has its top between two forms of that, so its top (61.6 meV per formula unit) isn't counted as this route's barrier.", "In r²SCAN+rVV10 the band with the layers changing roles passes through a structure 70 meV per formula unit below both polar states. The barrier that is given counts from the start, and the climb out of that structure is larger.", "In PET-MAD the free path passes through a structure 68 meV per formula unit below both polar states. The barrier that is given counts from the start, and the climb out of that structure is larger.", "On the free path HSE06 has only a point at the r²SCAN+rVV10 top, and is much lower there. Its own top may lie elsewhere on that path and be higher."]}, "run_times": ["tighter r²SCAN+rVV10 relaxations of the phases in our DFT code, 5 runs (96 atoms): 71 to 124 s each on 8 vCPUs (AMD EPYC, Intel Xeon).", "one route's r²SCAN+rVV10 relaxations and elastic bands in our DFT code, with starts and steps from PET-MAD, 2 runs (96 atoms): 624 to 1,035 s each on 4 vCPUs (AMD EPYC).", "one route's r²SCAN+rVV10 relaxations and elastic bands in our DFT code, with starts and steps from PET-MAD (96 atoms): 2,923 s on 8 vCPUs (AMD EPYC).", "a search for paths with PET-MAD, and its r²SCAN+rVV10 saddles in our DFT code, 2 runs (96 atoms): 958 to 1,556 s each on 16 vCPUs (AMD EPYC).", "r²SCAN+rVV10 single points in our DFT code, with a search for lower electronic states and Bader charges (96 atoms): 671 s on 16 vCPUs (AMD EPYC).", "the phases, bands and saddle relaxed again in r²SCAN, in our DFT code, with steps from PET-MAD (96 atoms): 2,517 s on 8 vCPUs (AMD EPYC).", "tighter r²SCAN relaxations of the phases in our DFT code (96 atoms): 159 s on 8 vCPUs (AMD EPYC).", "r²SCAN single points in our DFT code, with a search for lower electronic states (96 atoms): 234 s on 16 vCPUs (AMD EPYC).", "the phases, bands and saddle relaxed again in PBEsol, in our DFT code, with steps from PET-MAD (96 atoms): 898 s on 8 vCPUs (AMD EPYC).", "tighter PBEsol relaxations of the phases in our DFT code (96 atoms): 261 s on 8 vCPUs (AMD EPYC).", "PBEsol single points in our DFT code, with a search for lower electronic states (96 atoms): 60 s on 16 vCPUs (AMD EPYC).", "the phases, bands and saddle relaxed again in LDA, in our DFT code, with steps from PET-MAD (96 atoms): 2,441 s on 8 vCPUs (AMD EPYC).", "tighter LDA relaxations of the phases in our DFT code (96 atoms): 171 s on 8 vCPUs (AMD EPYC).", "LDA single points in our DFT code, with a search for lower electronic states (96 atoms): 62 s on 16 vCPUs (AMD EPYC).", "HSE06 single points in our DFT code, with a search for lower electronic states (96 atoms): 65 s on one H200.", "r²SCAN+rVV10 single points in our DFT code, with a search for lower electronic states and Berry phases (96 atoms): 1,137 s on 16 vCPUs (AMD EPYC).", "r²SCAN single points in our DFT code, with a search for lower electronic states and Berry phases (96 atoms): 1,277 s on 16 vCPUs (AMD EPYC).", "PBEsol single points in our DFT code, with a search for lower electronic states and Berry phases (96 atoms): 363 s on 16 vCPUs (AMD EPYC).", "LDA single points in our DFT code, with a search for lower electronic states and Berry phases (96 atoms): 319 s on 16 vCPUs (AMD EPYC).", "HSE06 single points in our DFT code, with a search for lower electronic states (96 atoms): 59 s on one H100."]}